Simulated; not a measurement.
{"formula": "SrAu2Sn2", "space_group": "P4/nmm", "property": "Mössbauer parameters", "of": {"nucleus": "197Au"}, "method": {"name": "r²SCAN", "program": "dft", "known_error": "Those of linear gold(I) were 11 to 38% too small, and those of square-planar gold(III) up to 1.9 mm/s off, most of all where the measured one is near zero."}, "notes": ["Spin–orbit coupling is left out, which can move the gradients at and beside Au and Sn. In our tests it moved some heavy elements' by next to nothing, and Bi's in Bi₂Se₃ by over half.", "The line was fitted to shifts from −1.47 to +2.45 mm/s, so one outside that range may be further off."], "caution": "Some of these results are doubtful; see the notes after them.", "structure": {"origin_choice": 2, "cell": {"a": 4.723, "c": 11.295}, "sites": [["Sr", "2c", 0.25, 0.25, 0.2379], ["Au", "2a", 0.75, 0.25, 0], ["Au", "2c", 0.25, 0.25, 0.6355], ["Sn", "2b", 0.75, 0.25, 0.5], ["Sn", "2c", 0.25, 0.25, 0.8729]], "relaxed_in": "r²SCAN", "starting_structure": "a calculated one from the Materials Project"}, "values": {"sites": {"Au1": {"isomer_shift_mm_per_s": null, "quadrupole_splitting_mm_per_s": -0.84, "Vzz_1e21_V_per_m2": -7.92, "asymmetry": 0, "Vzz_axis": "along c"}, "Au2": {"isomer_shift_mm_per_s": null, "quadrupole_splitting_mm_per_s": -0.52, "Vzz_1e21_V_per_m2": -4.94, "asymmetry": 0, "Vzz_axis": "along c (towards a neighbouring Sn)"}}}, "ground_state": {"method": "r²SCAN", "program": "dft", "energy_above_hull_meV_per_atom": 0, "magnetic_order": "none"}, "notes_on_the_results": {"notes": ["The parameters are for atoms at rest. Velocities are for the γ ray of 77.3 keV. The splitting has the sign of eQVzz, for the ground level's tabulated quadrupole moment Q of +547 mb (Stone, IAEA, INDC(NDS)-0833, 2021). A site's number counts its element's sites in the structure's order.", "At Au1 the isomer shift comes out as +2.66 mm/s.", "At Au1, a coarser mesh of k-points changes the quadrupole splitting by 0.07 mm/s.", "At Au2 the isomer shift comes out as +3.46 mm/s.", "At Au2, a coarser mesh of k-points changes the quadrupole splitting by 0.05 mm/s.", "By Löwdin's projections in the DFT code, Au1's d orbitals hold 9.66 electrons, and dxy + dx²−y² − (dxz + dyz)/2 − dz² is +0.01, with z along the axis of Vzz; Au2's d orbitals hold 9.62 electrons, and dxy + dx²−y² − (dxz + dyz)/2 − dz² is 0.00, with z along the axis of Vzz. These counts move charge from anions to cations, so they compare only between sites with like neighbours, and to about 0.03 electron. A positive imbalance makes Vzz more positive, but uneven p orbitals, which aren't counted, often outweigh it.", "The isomer shift is against a source in Pt, from the density at the nucleus by a straight line that is fitted to the measured shifts of 12 sites. It misses those by nearly a fifth of their range, so the shift isn't given as a value."]}, "run_times": {"this_property": ["r²SCAN single point with electric field gradients (10 atoms, 1,440 k-points): 2.7 min on 4 vCPUs (Intel Xeon).", "r²SCAN single point with electric field gradients on a coarser k-mesh as a check (10 atoms, 726 k-points): 65 s on 4 vCPUs (Intel Xeon).", "r²SCAN single point (10 atoms, 384 k-points): 25 s on 4 vCPUs (AMD EPYC).", "Together these used 17 vCPU-minutes."]}}